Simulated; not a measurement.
{"film": "Ru", "face": "Ru(10-15)", "precursor": "Ru(tmm)(CO)3", "co_reactants": ["O2"], "abbreviations": {"tmm": "trimethylenemethane, C4H6"}, "about": "A calculated cycle of thermal atomic layer deposition (ALD), in growth on one face of the film itself, so it says nothing of nucleation on another material. Its values are calculated, and use a measurement only where they say so. The precursor and the process may never have been tried, and volatility wasn't calculated. * marks an adsorbed species, (g) a gas and (s) a solid. Formulas show which atoms are joined, and no multiple bonds.", "caveat": "In rev-vdW-DF2's tests of this slab with Cl, CO and an adatom, a finer k-mesh than the energies' moved an energy of adsorption by up to 0.01 eV (0.6%), a wider cell (where the site was the same) by 0.01 eV (0.6%), and more held layers by 0.13 eV (7.0%), where the percentages are of those energies' mean size.", "series": ["Thermal ALD on Ru(10-15) with O2, in which the metal's precursor changes", "Thermal ALD on Ru(10-15) from Ru(tmm)(CO)3, in which the co-reactant changes", "Thermal ALD from Ru(tmm)(CO)3 and O2, in which the film or its face changes"], "conditions": "Ru(tmm)(CO)3 at 10 Pa for 2 s, then O2 at 100 Pa for 10 s, each followed by 5 s in vacuum.", "method": {"slab": "The slab was cut from the crystal at rev-vdW-DF2's lattice (a = 2.711, c = 4.276 Å), and is 7.2 Å thick, with its lowest 50% of atoms held. It has narrow (0001) terraces, between steps of both close-packed sorts.", "dft": "Plane-wave PAW DFT in our DFT code. Each adsorbed fragment and each step was calculated alone on a slab about 11 to 14 Å wide. Learned potentials proposed poses and paths, and rev-vdW-DF2 gave the structures and the adsorbates' harmonic vibrations. r²SCAN+rVV10, optB88-vdW and RPBE are single points on those. optB88-vdW is close kin to rev-vdW-DF2, so their agreement shows little. RPBE has no dispersion, and can leave a molecule unbound on those structures, which acts as a false barrier to its landing, so its kinetics means little for bulky precursors.", "network": "The steps were listed by rule: the loss of each ligand, the scissions of small fragments, chosen transfers of H and of ligands, and the ways to volatile products. A step outside that list may be faster. A metal complex or silane that any of our cycles doses is taken only in the pose in which it lands, even where a step makes it on the face. Some have a form that is lower by 0.2 to about 2 eV, so such a step can be far too slow. A larger ligand breaks down only by the one or two routes that a rough search with the learned potential PET-MAD found easiest, and takes H in one order. That choice matters: for one Ru precursor, adding other cycles' carbon fragments cut the growth 7 to 600 times, and the precursor's own deposition thousands of times.", "rates": "Harmonic transition-state theory, on the adsorbates' own modes less a saddle's lowest, with those under 50 cm⁻¹ raised to that, and ideal gases with their full entropy. There's no tunnelling, and equivalent paths count once. Diffusion and a molecule's landing in its adsorbed state are assumed to have no barrier. An atom joins or leaves a solid, with no barrier, as a bare adatom. On a flat face a lone one usually lies well above the solid, so the last ligand may leave more easily at a real step or island. A metal atom can also do so with one of the face's O, as at a kink, and in a further run with one halogen. Either can give etching, which may or may not be real. Where DFT's layers of a compound film's own elements, or of Al or Zn, gather into islands, atoms also pass straight between those and the solids, which can speed etching as well as growth, though a step's values are a lone adatom's. Other atoms first have to leave theirs.", "simulation": "Our own mean-field rate equations, with 15 sites a nm² and nothing fitted to measurements, ran from the clean face for up to 100 cycles. Residues can go on building up for thousands, so even a growth that isn't marked as still changing may later fall, or stop. By-products never return, one with a metal, Si or B but no C or H leaves no faster than its vapour pressure in that functional allows (where it isn't also a reactant, and the calculated solids and 100 Pa of O2 can make it up; RPBE's is often many powers of ten above the others', and can give false etching), and the face keeps its structure. In a cycle, residues stay on top and block the face, and a solid that their chemical potentials favour is only noted. The precursor was also run by itself, on the steps that all its cycles on this face share, and once more with its metal's carbides, nitrides, oxides and phosphides free to grow and one atomic layer of the film within reach. Any carbon of its own can also become graphite, with no barrier, in a third such run, and in no other. In those three its own O, and its N except on a nitride, are crowded as its other fragments are. No other solid has a surface of its own, so the model can miss the growth of an oxide that ends a real window. The cycles ended sooner only where they repeated exactly, or were very slow to integrate. Any others are marked as still changing if their deposit varied by over 5% plus 0.005 atoms a nm² in the last 30, unless they swing. A swing's mean can depend on the time steps. Bare foreign adatoms that are under 1e-20 a site name no solid, unless the face also holds islands of them, or bare carbon chains.", "crowding": "A fragment's binding weakens as in DFT's layers of it, or of one with the same two or more atoms other than H, and steeply beyond the densest, which a small cell can make too sharp for a large ligand. Any other, and NH3, is raised by the layer's spreading pressure times its van der Waals footprint, and if it's volatile by at most its binding. Any attraction in DFT's layers is left out, unless single atoms gather into islands. A gas with a calculated vapour pressure counts as volatile above 1e-4 Pa, a sharp switch that can itself start or stop the growth. Only this cycle's own layers lend their curves, so another cycle on this face may crowd the same fragment differently. A molecule that may lie on top of the layer takes almost no room, so one that evaporates slowly can pile up past a layer. A metal complex's saddle is raised as its reactants are, and any other by the mean of its two sides. There are no hydrogen bonds between unlike species, so NH3 and H2O are hindered too much. In 5678 of our rev-vdW-DF2 calculations of a fragment or a saddle in a layer of another, made after this rule was chosen, the mean rise was 0.52 eV, and 0.80 eV by this rule, whose mean error was 0.50 eV (77% of the rises' mean size). 40% of those layers were of O, CO, Cl or F, and 75% on pure metals. A full layer can jam, since a step's products need their whole size in it, which can give a false lack of growth. Growth can be very sensitive to those sizes: making one residue 7% smaller cut one cycle's a hundredfold, and giving fragments that differ only in H their own sizes, in place of one, moved some onsets by over 200 K, in several functionals alike. The model also assumes that H crowds only H, that bare metal atoms crowd only each other, that a co-reactant's own O, N, halogen, Si, B, Al or Zn species crowd only each other (but for O beside a halide or oxide precursor), and that all the rest crowd each other. In DFT's layers those groups do crowd each other. The assumption stands in for a real layer's defects and for reactions on top of it, so the groups' amounts can add up to more than a real face holds. One further run has a single group. Where a layer was calculated in two cells, and its lone fragment binds more strongly in the wider one than in the narrower, that gain is left out, as is any smaller repulsion. Here an adsorbed metal atom with two or more O and nothing else is crowded as those O are, since by its footprint it would take the place of a layer of O. DFT's few cells of such oxides among O crowd them less than that, so their escape may be underestimated."}, "checks_against_measurements": ["This model missed our pass mark against published processes (70% of each outcome right, and temperatures within 50 K, better than guessing their median and 75% in order). So did an earlier version, whose cases guided its changes. It ran at its own doses, on flat faces, and is fitted to no case, but wasn't built blind to any. Growth counted, self-limited or not, at any temperature that the paper tried, unless one foreign solid stayed favoured. The figures are rev-vdW-DF2's. Its new cases are too few for a pass. Of 6 processes that grew the metal, it grew it in 3, but all of those are just old cases with one more dose. In 6 that grew an oxide or a nitride, it grew no metal, but nothing else either. For 7 precursors, its temperatures of decomposition were a mean 219 K from the published ones (42% of the absolute temperature; +162 K with its sign), or 120 K (23%; +40 K) if their carbon can become graphite, against 85 K for guessing their median. Many of the published ones are only upper bounds, and one is disputed. On the old cases, which are no test of the changes, it grew the metal in 19 of the 24 that did (RPBE in 4, and rev-vdW-DF2 in 2 if every adsorbate crowds every other), and wrongly in 3 of the 11 that didn't. It was off by 78 K (16%; +58 K) in 18 lowest reported temperatures of growth, against 47 K for guessing, and by 267 K (50%; +255 K) in 8 of decomposition, or 126 K (24%; +37 K) with graphite, against 86 K. Temperatures outside 50 to 650 °C count as those ends, and without graphite 9 of the 15 precursors didn't decompose below 650 °C. Most of the processes that grew the metal burn the ligands of Ru, Rh or Ir, and none confirms the model's growth from a chloride, or of a silicide or an aluminide.", "Against the tabulated enthalpies of 26 whole reactions of 12 precursors (halides, carbonyls and RuO₄), for each molecule of precursor, the mean absolute error was 1.57 eV (47% of the mean size) in rev-vdW-DF2, 1.59 (47%) in r²SCAN+rVV10, 1.94 (57%) in optB88-vdW and 1.76 (52%) in RPBE. Every one was too far uphill in every method, so the methods' spread doesn't show this error. VASP repeated three of them in all but RPBE, and was a further 0.05 to 0.36 eV uphill (2% to 13% of the error). In rev-vdW-DF2, 93 differences between them of over 0.3 eV (5.1 on average) were 15% off, and 95% had the right sign. So rev-vdW-DF2 missed our pass mark (0.5 eV and 15%). For 3 that burn two precursors' ligands, the mean absolute error was 5.53 eV (8.9% of the mean size) in rev-vdW-DF2, 4.46 (7.1%) in r²SCAN+rVV10, 5.67 (9.1%) in optB88-vdW and 4.88 (7.8%) in RPBE. So rev-vdW-DF2 missed our pass mark (the same).", "Against 15 barriers of small molecules on Ru, Rh, Ir and NiAl, derived from measurements (three are those of functionals that match molecular beams, one of them RPBE), the mean absolute error was 0.41 eV (46% of the mean size) in rev-vdW-DF2, 0.50 (55%) in r²SCAN+rVV10, 0.35 (39%) in optB88-vdW and 0.16 (18%) in RPBE. On average rev-vdW-DF2 put the 7 from the gas 0.56 eV (77%) too low, the 5 splittings on the surface 0.29 eV (31%) too low and the 3 recombinations 0.28 eV (22%) too high. In rev-vdW-DF2, 29 differences between them of over 0.2 eV (0.87 on average) were 58% off, and 86% had the right sign. So rev-vdW-DF2 missed our pass mark (0.2 eV and 25%, with differences under 50% off and 85% right in sign). RPBE met it. Trends between faces are barely tested. No measured case had a halogen, a precursor or a large ligand, or was on Mo or a silicide.", "Against 9 binding energies of H, O and small molecules on Ru, Rh and Ir, derived from measurements, the mean absolute error was 0.33 eV (29% of the mean size) in rev-vdW-DF2, 0.49 (43%) in r²SCAN+rVV10, 0.33 (29%) in optB88-vdW and 0.29 (25%) in RPBE. In rev-vdW-DF2, all of them were too strong. RPBE's error is mostly that of NH₃ and two alkanes, which it binds too weakly or not at all. In rev-vdW-DF2, 7 differences between them of over 0.2 eV (0.61 on average) were 25% off, and 100% had the right sign. So rev-vdW-DF2 missed our pass mark (0.2 eV and 25%, with differences under 50% off and 85% right in sign). Trends between faces are barely tested. No measured case had a halogen, a precursor or a large ligand, or was on Mo or a compound."], "this_network": {"fragments": 75, "steps": {"with a saddle": 133, "with no saddle on their lowest proposed path": 1, "with an estimated top": 3}, "layers": 11}, "how_steps_are_given": "Each functional's list is the reaction energy and the barrier (electronic, in eV), and log10 of the rate constant per second at 200, 300 and 400 °C. All are for the bare face, and count from reactants that lie apart, so crowding changes them. A rate is the constant times each reactant's coverage, and a landing's is for one site at its dose's pressure. The bonds and the prefactor are rev-vdW-DF2's, and the prefactor goes with the electronic barrier at 300 °C. The lists of fastest steps rank only scissions, chosen transfers and desorption, and not additions or most other reverse steps, which may be faster.", "cycle": {"simulation": "rev-vdW-DF2's at 275 °C", "outcome": "self-limited growth", "its last cycle's balance for each Ru atom, to two figures, without traces but with side reactions, which an endless supply of gas can make huge": "Ru(tmm)(CO)3(g) + 3.8 O2(g) → Ru(s) + 3.6 CO2(g) + 3.4 CO(g) + 3 H2(g)", "route": "One closed route along that cycle's net flows, for one unit of Ru. Others run beside it, so its net reaction needn't be the balance.", "net": {"reaction": "Ru(tmm)(CO)3(g) + 3 O2(g) → Ru(s) + 2 CO2(g) + 5 CO(g) + 3 H2(g)", "electronic energy, and free energy at 200, 300 and 400 °C with each gas at 1 bar, in eV": {"rev-vdW-DF2": [-7.1, -11.72, -12.54, -13.35], "r²SCAN+rVV10": [-6.44, -11.07, -11.88, -12.7], "optB88-vdW": [-7.35, -11.97, -12.78, -13.6], "RPBE": [-7.34, -11.96, -12.78, -13.59]}, "agreement": "The functionals agree on the sign at 300 °C, where they differ by up to 0.90 eV, or 7% of its mean size.", "by_other_methods": {"about": "Enthalpy at 298 K, partly from measurement. The gases and the solid's free atoms are in each method, in Gaussians, with rev-vdW-DF2's vibrations. The atoms condense by their elements' measured enthalpies of sublimation (CRC Handbook, 2000), and a compound forms from its elements in rev-vdW-DF2. It has no spin–orbit coupling, whose lowering of a heavy atom would put deposition further downhill. No rate or simulation uses it. Against the tabulated enthalpies of 12 reductions of gaseous halides and oxides by H₂, the mean absolute error was 0.46 eV (20% of the mean size) in ωB97M-V, 0.55 (23%) in ωB97M(2) and 0.35 (15%) in CCSD(T). So ωB97M-V missed our pass mark (0.5 eV and 15%). On the 26 reactions by which the slabs' methods were checked, the mean absolute error was 0.72 eV (21% of the mean size) in ωB97M-V, 0.85 (25%) in ωB97M(2) and 0.32 (9.4%) in CCSD(T). On the 3 that burn ligands, the mean absolute error was 1.68 eV (2.7% of the mean size) in ωB97M-V, 1.68 (2.7%) in ωB97M(2) and 0.32 (2.1%) in CCSD(T) (on the 1 that gave a value). No scored case had Rh or Ir.", "enthalpy_at_25_°C_eV": {"CCSD(T)": -9.79, "ωB97M-V": -9.99, "ωB97M(2)": -9.19}}}, "doses": [{"dose": "Ru(tmm)(CO)3", "sum": "Ru(tmm)(CO)3(g) + 2 O* → Ru(s) + 5 CO(g) + 3 H2(g) + C2*", "steps": [{"step": "Ru(tmm)(CO)3(g) → Ru(tmm)(CO)3*", "rev-vdW-DF2": [-4.77, 0.0, 3.7, 3.7, 3.6], "r²SCAN+rVV10": [-5.42, 0.0, 3.7, 3.7, 3.6], "optB88-vdW": [-4.58, 0.0, 3.7, 3.7, 3.6], "RPBE": [-2.24, 0.0, 3.7, 3.7, 3.6]}, {"step": "Ru(tmm)(CO)3* → Ru(CH2C(CH)CH2)(CO)3* + H*", "rev-vdW-DF2": [-0.66, 7.5, 8.6, 9.3], "r²SCAN+rVV10": [-0.69, 0.73, 7.3, 8.4, 9.2], "optB88-vdW": [-0.62, 0.83, 6.3, 7.5, 8.5], "RPBE": [-0.69, 0.84, 6.1, 7.4, 8.3], "bonds_at_the_saddle": "C–H 1.57 Å", "log10_prefactor": 14.8}, {"step": "Ru(CH2C(CH)CH2)(CO)3* → Ru(CO)3* + CH2C(CH)CH2*", "rev-vdW-DF2": [-0.48, 0.42, 8.8, 9.4, 9.9], "r²SCAN+rVV10": [-0.61, 0.36, 9.4, 10.0, 10.4], "optB88-vdW": [-0.38, 0.48, 8.2, 9.0, 9.5], "RPBE": [-0.42, 0.58, 7.1, 8.1, 8.8], "bonds_at_the_saddle": "Ru–C 2.71 Å", "log10_prefactor": 13.2}, {"step": "Ru(CO)3* → Ru(CO)2* + CO*", "rev-vdW-DF2": [-0.32, 0.03, 12.9, 13.0, 13.0], "r²SCAN+rVV10": [-0.32, 0.05, 12.7, 12.8, 12.9], "optB88-vdW": [-0.2, 0.03, 13.0, 13.0, 13.1], "RPBE": [-0.12, 0.01, 13.0, 13.1, 13.1], "bonds_at_the_saddle": "Ru–C 2.19 Å", "log10_prefactor": 13.3}, {"step": "CH2C(CH)CH2* → CH2C(C)CH2* + H*", "rev-vdW-DF2": [-0.76, 0.03, 13.0, 13.1, 13.1], "r²SCAN+rVV10": [-0.81, 0.02, 13.0, 13.1, 13.1], "optB88-vdW": [-0.8, 0.03, 13.0, 13.1, 13.1], "RPBE": [-0.77, 0.04, 13.0, 13.1, 13.1], "bonds_at_the_saddle": "C–H 1.45 Å", "log10_prefactor": 13.3}, {"step": "CH2C(C)CH2* → CH2C(C)CH* + H*", "rev-vdW-DF2": [0.58, 1.2, 1.8, 3.8, 5.3], "r²SCAN+rVV10": [0.55, 1.24, 1.4, 3.5, 5.0], "optB88-vdW": [0.63, 1.28, 1.0, 3.2, 4.7], "RPBE": [0.62, 1.26, 1.2, 3.3, 4.8], "bonds_at_the_saddle": "C–H 1.63 Å", "log10_prefactor": 14.4}, {"step": "CH2C(C)CH* → CH2C(C)C* + H*", "rev-vdW-DF2": [-0.11, 0.54, 9.0, 9.8, 10.3], "r²SCAN+rVV10": [-0.21, 0.5, 9.4, 10.1, 10.6], "optB88-vdW": [-0.01, 0.66, 7.7, 8.7, 9.4], "RPBE": [0.01, 0.69, 7.4, 8.5, 9.2], "bonds_at_the_saddle": "C–H 1.65 Å", "log10_prefactor": 14.5}, {"step": "Ru(CO)2* → Ru(CO)* + CO*", "rev-vdW-DF2": [-0.23, 0.05, 11.8, 12.0, 12.0], "r²SCAN+rVV10": [-0.3, 0.03, 12.1, 12.2, 12.2], "optB88-vdW": [-0.16, 0.02, 12.1, 12.2, 12.2], "RPBE": [0.05, 0.05, 11.8, 11.9, 12.0], "bonds_at_the_saddle": "Ru–C 2.24 Å", "log10_prefactor": 12.4}, {"step": "CH2C(C)C* → CHC(C)C* + H*", "rev-vdW-DF2": [0.63, 1.08, 3.4, 5.1, 6.3], "r²SCAN+rVV10": [0.61, 1.11, 3.1, 4.9, 6.1], "optB88-vdW": [0.7, 1.19, 2.2, 4.2, 5.5], "RPBE": [0.7, 1.22, 2.0, 4.0, 5.3], "bonds_at_the_saddle": "C–H 1.72 Å", "log10_prefactor": 14.7}, {"step": "CHC(C)C* → CHCC* + C*", "rev-vdW-DF2": [-1.18, 0.61, 7.2, 8.3, 9.1], "r²SCAN+rVV10": [-1.29, 0.68, 6.5, 7.8, 8.6], "optB88-vdW": [-1.16, 0.69, 6.4, 7.6, 8.5], "RPBE": [-1.2, 0.67, 6.6, 7.8, 8.6], "bonds_at_the_saddle": "C–C 1.91 Å", "log10_prefactor": 13.7}, {"step": "CHCC* → C2* + CH*", "rev-vdW-DF2": [-0.59, 1.07, 2.0, 3.9, 5.2], "r²SCAN+rVV10": [-0.72, 1.1, 1.6, 3.6, 5.0], "optB88-vdW": [-0.48, 1.13, 1.3, 3.3, 4.8], "RPBE": [-0.44, 1.18, 0.7, 2.9, 4.4], "bonds_at_the_saddle": "C–C 2.01 Å", "log10_prefactor": 13.3}, {"step": "Ru(CO)* → Ru* + CO*", "rev-vdW-DF2": [-0.05, 0.19, 10.5, 10.8, 11.1], "r²SCAN+rVV10": [-0.1, 0.19, 10.5, 10.8, 11.1], "optB88-vdW": [-0.01, 0.19, 10.5, 10.9, 11.1], "RPBE": [0.27, 0.27, 9.6, 10.1, 10.5], "bonds_at_the_saddle": "Ru–O 2.94 Å", "log10_prefactor": 12.5}, {"step": "CH* → C* + H*", "rev-vdW-DF2": [-0.01, 0.87, 5.1, 6.5, 7.5], "r²SCAN+rVV10": [-0.07, 0.88, 5.0, 6.5, 7.5], "optB88-vdW": [0.03, 0.93, 4.4, 6.0, 7.1], "RPBE": [0.01, 0.92, 4.6, 6.1, 7.2], "bonds_at_the_saddle": "C–H 1.57 Å", "log10_prefactor": 14.2}, {"step": "C* + O* → CO*", "times": "2", "rev-vdW-DF2": [0.33, 1.22, -0.2, 2.0, 3.6], "r²SCAN+rVV10": [0.4, 1.34, -1.5, 1.0, 2.7], "optB88-vdW": [0.28, 1.19, 0.2, 2.4, 3.9], "RPBE": [0.35, 1.28, -0.9, 1.5, 3.2], "bonds_at_the_saddle": "C–O 1.93 Å", "log10_prefactor": 12.8}, {"step": "CO* → CO(g)", "times": "5", "rev-vdW-DF2": [2.17, 2.17, -6.0, -2.1, 0.7], "r²SCAN+rVV10": [2.4, 2.4, -8.5, -4.1, -1.1], "optB88-vdW": [2.03, 2.03, -4.6, -0.9, 1.7], "RPBE": [1.42, 1.42, 2.0, 4.5, 6.3], "log10_prefactor": 17.0}, {"step": "2 H* → H2*, with no saddle by assumption", "times": "3", "note": "Many starts of H2* fell apart as they relaxed on the learned potential PET-MAD, so the simulation lets it split and rejoin with no saddle, beside any path that has one. DFT didn't test that.", "reaction_energy_eV": {"rev-vdW-DF2": 0.68, "r²SCAN+rVV10": 0.75, "optB88-vdW": 0.67, "RPBE": 0.64}}, {"step": "H2* → H2(g)", "times": "3", "rev-vdW-DF2": [0.61, 0.61, 7.9, 9.0, 9.7], "r²SCAN+rVV10": [0.76, 0.76, 6.3, 7.6, 8.5], "optB88-vdW": [0.55, 0.55, 8.5, 9.5, 10.1], "RPBE": [0.41, 0.41, 10.0, 10.7, 11.1], "log10_prefactor": 14.3}, {"step": "Ru* → Ru(s)", "reaction_energy_eV": {"rev-vdW-DF2": -0.42, "r²SCAN+rVV10": -0.42, "optB88-vdW": -0.39, "RPBE": -0.36}}]}, {"dose": "O2", "sum": "3 O2(g) + C2* → 2 CO2(g) + 2 O*", "steps": [{"step": "O2(g) → O2*", "times": "3", "rev-vdW-DF2": [-2.83, 0.0, 5.2, 5.1, 5.1], "r²SCAN+rVV10": [-2.8, 0.0, 5.2, 5.1, 5.1], "optB88-vdW": [-2.86, 0.0, 5.2, 5.1, 5.1], "RPBE": [-2.23, 0.0, 5.2, 5.1, 5.1]}, {"step": "O2* → 2 O*, with no saddle by assumption", "times": "3", "note": "Many starts of O2* fell apart as they relaxed on the learned potential PET-MAD, so the simulation lets it split and rejoin with no saddle, beside any path that has one. DFT didn't test that.", "reaction_energy_eV": {"rev-vdW-DF2": -3.57, "r²SCAN+rVV10": -3.83, "optB88-vdW": -3.57, "RPBE": -3.41}}, {"step": "C2* + O* → CCO*", "rev-vdW-DF2": [0.94, 2.08, -9.1, -5.3, -2.5], "r²SCAN+rVV10": [1.05, 2.27, -11.1, -6.9, -3.9], "optB88-vdW": [0.93, 2.06, -9.0, -5.1, -2.4], "RPBE": [0.85, 2.01, -8.4, -4.7, -2.0], "bonds_at_the_saddle": "C–O 1.93 Å", "log10_prefactor": 13.0}, {"step": "CCO* → CO* + C*", "rev-vdW-DF2": [-0.47, 0.57, 8.2, 9.2, 9.9], "r²SCAN+rVV10": [-0.55, 0.64, 7.4, 8.6, 9.4], "optB88-vdW": [-0.4, 0.54, 8.5, 9.5, 10.2], "RPBE": [-0.33, 0.44, 9.6, 10.4, 10.9], "bonds_at_the_saddle": "C–C 1.89 Å", "log10_prefactor": 14.2}, {"step": "C* + O* → CO*", "values": "as above"}, {"step": "CO* + O* → CO2*", "times": "2", "rev-vdW-DF2": [0.99, 1.53, -3.2, -0.3, 1.6], "r²SCAN+rVV10": [1.0, 1.62, -4.2, -1.2, 0.9], "optB88-vdW": [0.97, 1.52, -3.1, -0.3, 1.7], "RPBE": [0.99, 1.55, -3.4, -0.5, 1.5], "bonds_at_the_saddle": "O–C 1.83 Å", "log10_prefactor": 13.1}, {"step": "CO2* → CO2(g)", "times": "2", "rev-vdW-DF2": [1.19, 1.19, 3.8, 6.0, 7.5], "r²SCAN+rVV10": [1.48, 1.48, 0.7, 3.4, 5.3], "optB88-vdW": [1.13, 1.13, 4.4, 6.5, 7.9], "RPBE": [0.19, 0.19, 13.0, 13.1, 13.1], "log10_prefactor": 16.4}]}]}, "competing_reactions": {"fastest_steps_of_each_reactant_and_ligand": {"Ru(tmm)(CO)3*": [{"step": "Ru(tmm)(CO)3* → Ru(CO)3* + tmm*", "note": "Its lowest proposed path had no saddle. Any further barrier is the height of a pose on that path over the lowest one.", "rev-vdW-DF2": [-0.83, 0.25, 12.3, 12.6, 12.9], "r²SCAN+rVV10": [-0.87, 0.26, 12.2, 12.6, 12.9], "optB88-vdW": [-0.87, 0.34, 11.3, 11.8, 12.2], "RPBE": [-1.05, 0.19, 12.9, 13.1, 13.1], "log10_prefactor": 14.8}, {"step": "Ru(tmm)(CO)3* → Ru(tmm)(CO)2* + CO*", "rev-vdW-DF2": [-1.01, 0.14, 11.5, 11.7, 11.9], "r²SCAN+rVV10": [-1.14, 0.13, 11.6, 11.8, 11.9], "optB88-vdW": [-0.92, 0.16, 11.4, 11.6, 11.7], "RPBE": [-0.73, 0.27, 10.2, 10.6, 10.9], "bonds_at_the_saddle": "Ru–O 2.39 Å", "log10_prefactor": 13.0}, {"step": "Ru(tmm)(CO)3* → Ru(CH2C(CH)CH2)(CO)3* + H*", "values": "as above"}, {"step": "Ru(tmm)(CO)3* → Ru(tmm)(CO)3(g)", "rev-vdW-DF2": [4.77, 4.77, -32.4, -23.5, -17.3], "r²SCAN+rVV10": [5.42, 5.42, -39.3, -29.2, -22.1], "optB88-vdW": [4.58, 4.58, -30.4, -21.8, -15.9], "RPBE": [2.24, 2.24, -5.4, -1.2, 1.7], "log10_prefactor": 18.5}], "O2*": [{"step": "O2* → 2 O*", "rev-vdW-DF2": [-3.57, 0.0, 13.0, 13.0, 13.0], "r²SCAN+rVV10": [-3.83, 0.02, 12.8, 12.9, 12.9], "optB88-vdW": [-3.57, 0.0, 13.0, 13.1, 13.1], "RPBE": [-3.41, 0.0, 13.0, 13.1, 13.1], "bonds_at_the_saddle": "O–O 1.51 Å", "log10_prefactor": 13.1}, {"step": "O2* → O2(g)", "rev-vdW-DF2": [2.83, 2.83, -13.4, -8.3, -4.7], "r²SCAN+rVV10": [2.8, 2.8, -13.1, -8.0, -4.4], "optB88-vdW": [2.86, 2.86, -13.8, -8.6, -4.9], "RPBE": [2.23, 2.23, -7.0, -3.0, -0.2], "log10_prefactor": 16.6}], "tmm*": [{"step": "tmm* → CH2C(CH)CH2* + H*", "rev-vdW-DF2": [-0.32, 0.62, 8.3, 9.2, 9.8], "r²SCAN+rVV10": [-0.43, 0.61, 8.4, 9.3, 9.9], "optB88-vdW": [-0.13, 7.3, 8.4, 9.1], "RPBE": [-0.06, 0.84, 6.0, 7.2, 8.1], "bonds_at_the_saddle": "C–H 1.66 Å", "log10_prefactor": 14.6}, {"step": "tmm* + O* → CH2C(CH)CH2* + OH*", "rev-vdW-DF2": [0.08, 1.63, -2.4, 0.3, 2.3], "r²SCAN+rVV10": [0.01, 1.69, -3.0, -0.1, 1.9], "optB88-vdW": [0.25, 1.76, -3.8, -0.8, 1.3], "RPBE": [0.27, 1.96, -5.9, -2.5, -0.2], "bonds_at_the_saddle": "C–H 1.48 Å, H–O 1.30 Å", "log10_prefactor": 14.7}], "CO*": [{"step": "CO* → C* + O*", "rev-vdW-DF2": [-0.33, 0.89, 3.5, 5.1, 6.2], "r²SCAN+rVV10": [-0.4, 0.94, 3.0, 4.7, 5.9], "optB88-vdW": [-0.28, 0.9, 3.3, 5.0, 6.1], "RPBE": [-0.35, 0.93, 3.1, 4.8, 6.0], "bonds_at_the_saddle": "C–O 1.93 Å", "log10_prefactor": 13.0}, {"step": "CO* → CO(g)", "values": "as above"}]}, "the_precursor_alone": {"about": "One dose and purge of the precursor on the clean face at 400 °C, in rev-vdW-DF2's simulation.", "gases_given_off_less_taken_up_per_nm2": {"H2(g)": 14, "CO(g)": 14, "Ru(tmm)(CO)3(g)": -4.6, "CO2(g)": 0.017}, "left_on_each_nm2": {"C2*": 9.2}, "one_of_its_routes": "Ru(tmm)(CO)3(g) → Ru(s) + 3 CO(g) + 3 H2(g) + 2 C2*", "steps": [{"step": "Ru(tmm)(CO)3(g) → Ru(tmm)(CO)3*", "values": "as above"}, {"step": "Ru(tmm)(CO)3* → Ru(CO)3* + tmm*", "values": "as above"}, {"step": "Ru(CO)3* → Ru(CO)2* + CO*", "values": "as above"}, {"step": "tmm* → CH2C(CH)CH2* + H*", "values": "as above"}, {"step": "CH2C(CH)CH2* → CH2C(C)CH2* + H*", "values": "as above"}, {"step": "CH2C(C)CH2* → CH2C(C)CH* + H*", "values": "as above"}, {"step": "CH2C(C)CH* → CH2C(C)C* + H*", "values": "as above"}, {"step": "Ru(CO)2* → Ru(CO)* + CO*", "values": "as above"}, {"step": "CH2C(C)C* → CHC(C)C* + H*", "values": "as above"}, {"step": "CHC(C)C* → CCC* + CH*", "rev-vdW-DF2": [-0.85, 0.62, 7.1, 8.2, 9.0], "r²SCAN+rVV10": [-0.93, 0.63, 7.0, 8.1, 8.9], "optB88-vdW": [-0.82, 0.61, 7.2, 8.3, 9.1], "RPBE": [-0.79, 0.62, 7.2, 8.2, 9.0], "bonds_at_the_saddle": "C–C 2.02 Å", "log10_prefactor": 13.7}, {"step": "Ru(CO)* → Ru* + CO*", "values": "as above"}, {"step": "CCC* → C2* + C*", "rev-vdW-DF2": [-0.92, 0.94, 3.4, 5.1, 6.3], "r²SCAN+rVV10": [-1.08, 0.9, 3.9, 5.5, 6.6], "optB88-vdW": [-0.82, 1.04, 2.4, 4.2, 5.5], "RPBE": [-0.85, 1.0, 2.8, 4.6, 5.9], "bonds_at_the_saddle": "C–C 1.91 Å", "log10_prefactor": 13.4}, {"step": "CO* → CO(g)", "times": "3", "values": "as above"}, {"step": "CH* → C* + H*", "values": "as above"}, {"step": "2 C* → C2*", "rev-vdW-DF2": [-0.15, 1.61, -4.4, -1.4, 0.7], "r²SCAN+rVV10": [-0.09, 1.7, -5.4, -2.3, 0.0], "optB88-vdW": [-0.25, 1.46, -2.9, -0.1, 1.8], "RPBE": [-0.17, 1.54, -3.7, -0.8, 1.2], "bonds_at_the_saddle": "C–C 2.25 Å", "log10_prefactor": 12.7}, {"step": "2 H* → H2*, with no saddle by assumption", "times": "3", "values": "as above"}, {"step": "H2* → H2(g)", "times": "3", "values": "as above"}, {"step": "Ru* → Ru(s)", "values": "as above"}]}, "by_thermodynamics": {"about": "Each reactant's most favourable overall reaction by itself or with the film, whatever its rate, among the calculated solids and this network's gases, by rev-vdW-DF2's free energy at 300 °C.", "Ru(tmm)(CO)3": {"reaction": "Ru(tmm)(CO)3(g) → Ru(s) + 4 C(s) + 3/2 CO2(g) + 3/2 CH4(g)", "electronic energy, and free energy at 200, 300 and 400 °C with each gas at 1 bar, in eV": {"rev-vdW-DF2": [-3.36, -4.34, -4.53, -4.72], "r²SCAN+rVV10": [-3.42, -4.4, -4.59, -4.78], "optB88-vdW": [-3.28, -4.26, -4.45, -4.64], "RPBE": [-2.65, -3.63, -3.83, -4.01]}, "agreement": "The functionals agree on the sign at 300 °C, where they differ by up to 0.76 eV, or 17% of its mean size."}, "O2": {"reaction": "Ru(s) + O2(g) → RuO2(s)", "electronic energy, and free energy at 200, 300 and 400 °C with each gas at 1 bar, in eV": {"rev-vdW-DF2": [-3.52, -2.56, -2.37, -2.18], "r²SCAN+rVV10": [-3.73, -2.77, -2.58, -2.4], "optB88-vdW": [-3.79, -2.83, -2.64, -2.45], "RPBE": [-2.5, -1.54, -1.35, -1.16]}, "agreement": "The functionals agree on the sign at 300 °C, where they differ by up to 1.29 eV, or 58% of its mean size."}}, "decomposition_in_the_gas": {"method": "Single points in Gaussian bases in our DFT code, on PBE0-D3(BJ) structures, for the single steps that a search with the learned potential OrbMol-v2 found likeliest. Saddles have transition-state theory's rates, and bonds that break without one a ceiling, from rejoining at every collision. The rates are for 10 Pa of the vapour in 100 Pa of N2, and are forward ones alone, so less is lost where the products rejoin. Surfaces, chains and routes of several steps aren't counted, and can be far faster. Against 5 measured rates of silanes' and aluminium alkyls' eliminations at high pressure, the rates were off by a mean factor of 18.1 in ωB97M-V, 19.8 in PBE0-D3(BJ) and 86.0 in r²SCAN-D4. As free-energy barriers, in ωB97M-V, 8 differences between them of over 0.2 eV (0.68 on average) were 29% off, and 100% had the right sign. So ωB97M-V missed our pass mark (tenfold, with differences under 50% off and 85% right in sign). No transition metal's rate was checked, nor the slowing at low pressure. These rates aren't in the simulation.", "Ru(tmm)(CO)3": {"fastest_at_400_°C": "Ru(tmm)(CO)3 → Ru(tmm)(CO)2 + CO", "log10 of a ceiling on the calculated channels' forward rate per second at 200, 300 and 400 °C": {"ωB97M-V": [-0.9, 2.5, 4.6], "PBE0-D3(BJ)": [-3.2, 0.6, 3.2], "r²SCAN-D4": [-3.7, 0.2, 2.9], "ωB97M(2)": [-2.6, 1.1, 3.6], "CCSD(T)": [-1.5, 2.0, 4.3]}}, "O2": {"fastest_at_400_°C": "O2 → 2 O", "log10 of a ceiling on the calculated channels' forward rate per second at 200, 300 and 400 °C": {"ωB97M-V": [-48.3, -38.7, -32.0], "PBE0-D3(BJ)": [-49.1, -39.4, -32.5], "r²SCAN-D4": [-51.4, -41.2, -34.1], "ωB97M(2)": [-47.9, -38.4, -31.7], "CCSD(T)": [-45.8, -36.6, -30.2]}}}}, "simulated_growth": {"about": "Simulated every 25 °C. Growth is the metal's atoms a nm² in the last cycle, and counts from 0.15. It's unlimited, as in chemical vapour deposition, if it's over 30 or if a dose of the precursor by itself still deposits over a quarter as much after 200 to 1,900 s of it, on the shared steps, which lack any traps or routes that this cycle's add. That deposit may then still be changing, by tenfold or more. What one reactant deposits otherwise is named at about that share, and etching is a net loss of the metal. Such rates assume an endless supply of gas. Self-limited growth needn't be saturated, since the cycle may clear the residues that stop a reactant by itself. A window is where growth is self-limited, the metal's share of the deposit is within 9 at.% of the film's, the precursor doesn't go on depositing with its residues, and no foreign solid is named. One is named only if it's favoured at the end of every dose (in unlimited growth, of the precursor's), among the elements and the incomplete set of compounds, nearly all binary, that were calculated. The face also has to hold over one atom a nm² of each of its foreign elements, even if only in whole ligands, so a solid may be favoured within a window too. Of several, the one that gains most for each of its atoms is named, though another may be more stable. All four functionals put every checked deposition from a halide, a carbonyl or RuO4 too far uphill, by about half of its enthalpy's mean size, so a lack of growth, or etching, may be false even where they agree.", "doubt": "In the model all sites are alike, and each fragment and top has the best place that was found, so on this face every site can act as the step's edge, and the terraces have no paths of their own. As the precursor lands, a ligand already lets go of much of its hold on the metal, so its binding includes that, and its first barriers aren't those of the whole molecule. Whether a search finds such a form is partly chance, and can make similar precursors' binding differ by over 2 eV. The precursor's carbon has no sink in the model's main runs, so any that stays shuts the face, and limits the growth by assumption. A lack of deposition by the precursor alone, or a window's upper end, is therefore no sign that it's stable. In the other limit, if its carbon can also become graphite with no barrier, which may be too easy, the precursor alone first goes on depositing at 125 °C in rev-vdW-DF2. Only bare C atoms and chains become graphite, so any other fragments can jam the face, and delay that by over 100 K. RuO2 or RuO3 leaves as fast as its vapour pressure in the model allows at 550 to 650 °C in rev-vdW-DF2; 600 to 650 °C in r²SCAN+rVV10; 525 to 650 °C in optB88-vdW; 400 to 575 °C in RPBE. That rate is an upper bound, and the pressure can be several powers of ten off, so any etching, onset or end of growth there is unsure. Up to 400 °C the film is etched as RuO4 in only some functionals (275 to 400 °C in RPBE), so that may be their error. Near or below the simulated amounts of O*, DFT's layers rebuild the face or react, so their saturation is unsure, and a real face may go on reacting. Whether rev-vdW-DF2 has a window rests on which adsorbates are assumed to crowd each other.", "rev-vdW-DF2": {"outcomes": {"50 to 100 °C": "no growth of Ru, with solid RuO2 favoured", "125 to 475 °C": "self-limited growth", "500 to 650 °C": "etching"}, "°C": [100, 150, 200, 250, 300, 350, 400], "Ru in a cycle": [0, 5.2, 5.8, 6.4, 6.7, 6.4, 6.2], "Ru from the precursor alone, with no sink for its carbon": [0.0051, 0, 0, 0, 0, 0, 0], "Ru from the precursor alone, if its residues can form solids, and its carbon graphite, with no barrier": [0.081, 6.2, 61, 980, 10000, 69000, 130000], "C left in broken ligands by its first dose": [15, 17, 17, 18, 18, 18, 18], "at_100_°C_where_the_cycles_give_no_growth": {"left_on_each_nm2": {"O*": 18, "CHCC*": 3.7, "RuO(tmm)*": 0.59, "CCC*": 0.58}, "most_limiting_step": "None was confirmed. Making CHCC* → C2* + CH* ten times faster both ways raises the growth a few cycles later from 0.00013 to 0.00041, the most of 22 tried that pile up no residue, but that gain fades. Over the last 20 of 200 more cycles the mean growth is 0.00083 with that haste, and 0.00072 without. No other step was followed so long."}}, "r²SCAN+rVV10": {"outcomes": {"50 to 100 °C": "no growth of Ru, with solid RuO2 favoured", "125 to 525 °C": "self-limited growth", "550 to 650 °C": "etching"}, "°C": [100, 150, 200, 250, 300, 350, 400], "Ru in a cycle": [0, 4.2, 5.8, 5.9, 6.5, 6.5, 6.3], "Ru from the precursor alone, with no sink for its carbon": [0, 0, 0, 0, 0, 0, 0], "Ru from the precursor alone, if its residues can form solids, and its carbon graphite, with no barrier": [0.0097, 1.3, 17, 260, 3000, 24000, 130000], "C left in broken ligands by its first dose": [16, 16, 18, 18, 18, 19, 19], "at_100_°C_where_the_cycles_give_no_growth": {"left_on_each_nm2": {"O*": 18, "CHCC*": 5.7, "CCC*": 0.11}}}, "optB88-vdW": {"outcomes": {"50 to 125 °C": "no growth of Ru, with solid RuO2 favoured", "150 to 500 °C": "self-limited growth", "525 to 650 °C": "etching"}, "°C": [100, 150, 200, 250, 300, 350, 400], "Ru in a cycle": [0, 3.8, 5.8, 6.1, 7.0, 6.6, 5.9], "Ru from the precursor alone, with no sink for its carbon": [0, 0, 0, 0, 0, 0, 0], "Ru from the precursor alone, if its residues can form solids, and its carbon graphite, with no barrier": [0.013, 1.5, 19, 290, 3200, 24000, 130000], "C left in broken ligands by its first dose": [15, 15, 17, 18, 18, 18, 18], "at_125_°C_where_the_cycles_give_no_growth": {"left_on_each_nm2": {"O*": 18, "CHCC*": 3.2, "RuO(tmm)*": 0.88, "CCC*": 0.39}, "most_limiting_step": "CHCC* → C2* + CH*, in the dose and purge of O2. Its barrier on the bare face is 1.13 eV. Made ten times faster both ways, it raises the growth a few cycles later from 0.0012 to 0.0029, the most of 23 tried that pile up no residue. Over the last 20 of 200 more cycles the mean growth is 0.002 with that haste, and 0.0012 without."}}, "RPBE": {"outcomes": {"50 to 175 °C": "no growth of Ru, with solid RuO2 favoured", "200 to 250 °C": "self-limited growth", "275 to 650 °C": "etching"}, "°C": [100, 150, 200, 250, 300, 350, 400], "Ru in a cycle": [0, -0.013, 3.0, 4.1, -180, -2900, -22000], "Ru from the precursor alone, with no sink for its carbon": [0.0084, 0, 0, 0, 0, 0, 0], "Ru from the precursor alone, if its residues can form solids, and its carbon graphite, with no barrier": [0.052, 3.6, 35, 420, 4200, 29000, 130000], "C left in broken ligands by its first dose": [12, 13, 15, 15, 14, 14, 13], "at_175_°C_where_the_cycles_give_no_growth": {"left_on_each_nm2": {"O*": 13, "RuO(tmm)*": 2.3}}}, "rev-vdW-DF2, if every adsorbate crowds every other": {"50 to 400 °C": "no growth of Ru, with solid RuO2 favoured", "425 to 450 °C": "etching, with solid RuO2 favoured", "475 to 500 °C": "self-limited growth", "525 to 650 °C": "etching"}}, "one_simulated_cycle": {"about": "Cycle 3 of rev-vdW-DF2's simulation at 275 °C, on each nm². Only the largest amounts are given.", "doses": [{"dose": "Ru(tmm)(CO)3", "gases_given_off_less_taken_up": {"CO(g)": 23, "H2(g)": 20, "Ru(tmm)(CO)3(g)": -6.7, "CO2(g)": 6.3, "H2O(g)": 0.21}, "left_after_its_purge": {"C2*": 8.8, "O*": 0.086}}, {"dose": "O2", "gases_given_off_less_taken_up": {"O2(g)": -26, "CO2(g)": 18}, "left_after_its_purge": {"O*": 16}}]}, "simulated_window_up_to_400_°C": {"rev-vdW-DF2": "125 to 400 °C", "r²SCAN+rVV10": "125 to 400 °C", "optB88-vdW": "150 to 400 °C", "RPBE": "200 to 250 °C", "agreement": "All have one, and share 200 to 250 °C.", "rev-vdW-DF2, if every adsorbate crowds every other": "none", "what the precursor's own deposition leaves of each window if its carbon can also become graphite with no barrier": {"rev-vdW-DF2": "none", "r²SCAN+rVV10": "125 °C", "optB88-vdW": "none", "RPBE": "none"}, "caveat": "Within rev-vdW-DF2's window, a long dose of the precursor by itself favours solid C. It might go on decomposing on that solid, which the model can't show, so a real window may end far lower.", "solids_within_a_cycle": "At 275 °C rev-vdW-DF2 favours solid C after Ru(tmm)(CO)3, by 0.94 eV an atom; and RuO2 after O2, by 0.70 eV an atom. The model keeps such atoms on top, for another dose to remove, so a real film may be less pure, or that solid."}}